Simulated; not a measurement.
{"formula": "InGeSe", "space_group": "R-3m", "property": "large polarons", "method": {"name": "r²SCAN+rVV10, by Fröhlich's model and Feynman's solution of it, from the band masses, the Born charges and the vibrations at Γ, with the response to a field in r²SCAN", "program": "dft", "known_error": "In our tests on six simple semiconductors and halides, the electrons' coupling lay within 20% of the value that follows from measurements in five (listed by Devreese, arXiv:cond-mat/0004497) and was half of it in CuCl (whose measured phonon we took from memory), and holes, edges of d or f bands and compounds of Pb, Bi or Po weren't tested."}, "notes": ["Spin–orbit coupling is left out. Where an edge is made of the levels of In or Se, other than s levels, it can change that carrier's mass severalfold, and the other values change with the mass.", "Masses are in electron masses, at the polar phonons' energy from each band edge, and α is the Fröhlich coupling. The model leaves out short-range forces, which can trap a carrier whatever its α.", "Here k is in the reciprocal vectors of the cell that is given."], "caution": "Some of these results are doubtful; see the notes after them.", "values": {"electron_frohlich_coupling": 0.102, "electron_polaron_binding_meV": 2.5, "electron_polaron_mass_m_e": 0.061, "hole_frohlich_coupling": 0.239, "hole_polaron_binding_meV": 5.7, "hole_polaron_mass_m_e": 0.17, "mean_longitudinal_polar_phonon_meV": 24}, "structure": {"cell": {"a": 4.016, "c": 35.148}, "sites": [["In", "6c", 0, 0, 0.2529], ["Ge", "6c", 0, 0, 0.1784], ["Se", "6c", 0, 0, 0.378]], "relaxed_in": "r²SCAN+rVV10", "starting_structure": "a calculated one from the Alexandria database"}, "ground_state": {"method": "r²SCAN+rVV10", "program": "dft", "energy_above_hull_meV_per_atom": 6, "magnetic_order": "none"}, "notes_on_the_results": {"notes": ["ε∞ is 9.57 and ε₀ is 11.6, and 1/ε∞ − 1/ε₀, as a mean over directions, is 0.0175. The longitudinal polar modes that screen most lie between 23 and 28 meV.", "Electrons, at the zone-boundary point k = (0, 0, 1.5): the conductivity mass is 0.060, and α uses ⟨√m⟩² = 0.059. Summed over the polar modes, α is 0.10, and with a mean phonon of 24 meV the length √(ħ/2mω) is 52.1 Å. The polaron is bound by 2.5 meV, and its mass is 0.061.", "Holes, at the zone-boundary point k = (0, 0, 1.5): the conductivity mass is 0.16, and α uses ⟨√m⟩² = 0.27. Summed over the polar modes, α is 0.24, and with a mean phonon of 24 meV the length √(ħ/2mω) is 24.2 Å. The polaron is bound by 5.7 meV, and its mass is 0.17. With the band's anisotropy, the coupling adds to the polaron's mass, to first order, as α = 0.40 would in a round band. By direction and band, the masses run from about 0.042 to 1.2 or more, so one mass stands for them only roughly.", "Each band within 0.12 eV of an edge is calculated out to 0.4 Å⁻¹ from it, and interpolated smoothly between the calculated directions. The conductivity mass is from the carriers' mean squared speed in those bands, by Boltzmann's weights. Their kT is set to two fifths of the phonons' energy, so that a parabolic band's current would be carried at that energy.", "For the coupling and the range of masses, a band is taken as a parabola in each direction, which understates α and the polaron's mass where it flattens further out. Where it doesn't reach the phonons' energy, the parabola is fitted where it comes nearest to that, and is rough. In the coupling, a split-off band counts by its Boltzmann factor at 300 K, or is left out if it's over 0.04 eV away and flat in some direction. A polaron's mass is the conductivity mass times the factor that Feynman's whole solution gives for the ellipsoid that best fits its band.", "With so narrow a calculated gap, ε∞ and a light band's mass can be far off, and the polarons' values with them.", "The remaining notes are on the crystal's structure and ground state.", "In r²SCAN+rVV10, a gap as narrow as this crystal's is often half the real one, or less."]}, "run_times": {"this_property": ["r²SCAN+rVV10 finite-difference Γ-point phonons with their ground state (6 atoms, 338 k-points): 2.1 min on 16 vCPUs (AMD EPYC).", "r²SCAN DFPT permittivity and Born charges with their ground state (6 atoms, 338 k-points, 8,664-point non-uniform k-mesh for the field's response in a reduced basis): 24 min on 32 vCPUs (AMD EPYC).", "r²SCAN+rVV10 single point with band energies (6 atoms, 169 k-points, bands at 56 k-points): 14 s on 4 vCPUs (AMD EPYC).", "Together these used 13 vCPU-hours."]}}